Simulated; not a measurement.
{"formula": "NaLaMgWO6", "space_group": "C2/m", "property": "relaxed structure and formation energy", "method": {"name": "r²SCAN", "program": "dft", "known_error": "On oxides and halides in our tests, it missed measured formation enthalpies by 0.07 eV per atom and volumes by 1% on average. Its competing phases and elements may have used any of our builds. Put on one zero, their energies agreed within 0.13 meV per atom in nine of ten, but about one magnetic run in fifty ended in another state."}, "notes": ["The values with spin–orbit coupling rest on a further run, with no atom moved. All the others leave it out.", "The hull is built from a list of measured and predicted phases of these elements, in the same method. Most of those were relaxed by a learned potential and then loosely by DFT, which in a few left the potential's cell as it was.", "In our tests the cohesive energies of 22 transition metals missed by 0.4 eV per atom on average, and a compound carries its elements' errors in proportion.", "A label such as O1 counts that element's sites, in the structure's order.", "In a wide-gap oxide of Ti, V, Nb, Ta, Mo or W, the gap in r²SCAN is typically 0 to 15% below the measured edge of absorption, by our tests."], "caution": "Some of these results are doubtful; see the notes after them.", "values": {"formation_energy_eV_per_atom": -2.909, "energy_above_hull_meV_per_atom": 0, "cohesive_energy_eV_per_atom": 6.08, "band_gap_eV": 3.56, "gap_is_direct": false, "least_direct_gap_eV": 3.63, "density_g_per_cm3": 6.44, "volume_Å3_per_atom": 12.01, "magnetic_order": "none", "formation_energy_with_spin_orbit_eV_per_atom": -2.904, "band_gap_with_spin_orbit_eV": 3.52, "least_direct_gap_with_spin_orbit_eV": 3.57, "dimensions_of_bonding": 3, "is_polar": false, "nearest_neighbours_Å": {"W–O": 1.81, "Mg–O": 2.04, "La–O": 2.47, "Na–O": 2.51}, "neighbours": {"Na": "12 O (4 at 2.51 to 2.54 and 8 at 2.86 to 3.13 Å) [distorted NaO₁₂ cuboctahedron]", "La": "12 O (8 at 2.47 to 2.68 and 4 at 3.02 to 3.08 Å) [distorted LaO₁₂ cuboctahedron]", "Mg": "6 O at 2.04 to 2.10 Å [MgO₆ octahedron, angles 85 to 95°]", "W": "6 O at 1.81 to 2.10 Å [WO₆ octahedron, uneven bonds, angles 82 to 98°]", "O1": "1 W at 1.86 Å, 1 Mg at 2.06 Å, 2 Na at 2.54 Å and 2 La at 3.02 Å", "O2": "1 W at 2.10 Å, 1 Mg at 2.10 Å and 4 La (2 at 2.47 and 2 at 3.08 Å)", "O3": "1 W at 1.81 Å, 1 Mg at 2.04 Å and 4 Na (2 at 2.51 and 2 at 3.05 Å)", "O4 and O5": "1 W at 1.91 to 1.97 Å, 1 Mg at 2.05 to 2.06 Å, 2 La at 2.50 to 2.68 Å and 2 Na at 2.86 to 3.13 Å"}, "shortest_distances_of_other_pairs_Å": {"Na–W": 3.3, "Na–Mg": 3.37, "La–Mg": 3.41, "La–W": 3.45, "Mg–W": 3.77, "La–La": 3.88, "Na–Na": 3.88, "Na–La": 3.94}, "lowest_mixture_of_other_formulas": [{"formula": "La2WO6", "space_group": "P2_12_12_1", "share_of_atoms": 0.45, "formation_energy_eV_per_atom": -3.274, "structure_is_from": "the Materials Project"}, {"formula": "Na2WO4", "space_group": "Fd-3m", "share_of_atoms": 0.35, "formation_energy_eV_per_atom": -2.339, "structure_is_from": "the Materials Project"}, {"formula": "MgO", "space_group": "Fm-3m", "share_of_atoms": 0.2, "formation_energy_eV_per_atom": -2.973, "structure_is_from": "the Materials Project"}], "energy_above_that_mixture_meV_per_atom": -22}, "measured": ["Measured at an unlisted temperature: a = 7.807 Å, b = 7.816 Å, c = 7.898 Å and β = 90.14° (Knapp and Woodward, Journal of Solid State Chemistry 179, 1076, 2006; COD 1528645). The relaxed volume is 0.3% smaller. In the measured cell, the relaxed fractional coordinates put every atom within 0.16 Å of its measured place.", "Measured: volume 12.05 Å³/atom (diffraction)."], "structure": {"cell": {"a": 7.768, "b": 7.857, "c": 7.874, "beta": 90.13}, "sites": [["Na", "4g", 0, 0.248, 0], ["La", "4h", 0, 0.2469, 0.5], ["Mg", "4i", 0.252, 0, 0.7547], ["W", "4i", 0.2486, 0, 0.2331], ["O", "4i", 0.0101, 0, 0.2062], ["O", "4i", 0.1969, 0, 0.4941], ["O", "4i", 0.3027, 0, 0.009], ["O", "4i", 0.4902, 0, 0.3083], ["O", "8j", 0.2517, 0.2406, 0.2671]], "relaxed_in": "r²SCAN", "before_relaxation": {"source": "a measured one from the Crystallography Open Database", "space_group": "C2/m", "cell": {"a": 7.807, "b": 7.816, "c": 7.898, "beta": 90.14}, "sites": [["Na", "4g", 0, 0.243, 0], ["La", "4h", 0, 0.2494, 0.5], ["Mg", "4i", 0.252, 0, 0.755], ["W", "4i", 0.2489, 0, 0.2331], ["O", "4i", 0.005, 0, 0.206], ["O", "4i", 0.214, 0, 0.502], ["O", "4i", 0.299, 0, 0.008], ["O", "4i", 0.496, 0, 0.29], ["O", "8j", 0.25, 0.241, 0.267]]}}, "notes_on_the_results": {"notes": ["A learned potential took the relaxation's first steps, and DFT finished it. Its relaxation looked for no distortion of lower symmetry, except any that an order of spins or orbitals brings. A separate calculation of its harmonic phonons, in the same method, gave an imaginary mode. That may mean that the crystal would distort at 0 K. These values are for the structure as given.", "Through its 12 O, Na shares faces with 4 Na, 2 La, 4 Mg and 4 W, and corners with 4 Na and 8 La. Through its 12 O, La shares faces with 2 Na, 4 La, 4 Mg and 4 W, and corners with 8 Na and 4 La. Through its 6 O, Mg shares faces with 4 Na and 4 La, and corners with 6 W. Through its 6 O, W shares faces with 4 Na and 4 La, and corners with 6 Mg.", "The formation energy is relative to bcc Na, double hcp La, hcp Mg, bcc W and O₂ molecules.", "Another structure of this formula, one from the Materials Project in space group P2_1/m, lies 2 meV per atom below the crystal, which counts as a tie, and has nearly the same volume.", "The relaxed crystal is itself among the listed phases, one from the Materials Project, and the Materials Project or the COD lists a sample in its space group.", "No moments survive from a start with parallel spins.", "The band gap is indirect, from a point near k = (0, 0.8, 0) to the zone-boundary point k = (0, 0, 0.5). The least direct gap lies at a point near k = (0.06, 0, −0.28). Here k is in the reciprocal axes of the conventional cell."]}, "run_times": {"relaxation_and_ground_state": ["r²SCAN single point, 2 runs (20 atoms): 9 s (30 k-points) and 17 s (32 k-points, spin-polarised) on 4 vCPUs (AMD EPYC).", "r²SCAN single point (20 atoms, 150 k-points): 7 s on 16 vCPUs (AMD EPYC).", "r²SCAN relaxation (20 atoms, 32 k-points, 6 steps): 12 s on 16 vCPUs (AMD EPYC).", "r²SCAN single point with band energies (20 atoms, 32 k-points, bands at 89 k-points): 12 s on 16 vCPUs (AMD EPYC).", "r²SCAN single point with band energies, 2 runs (20 atoms, 32 k-points): 16 s (bands at 32 k-points) and 16 s (bands at 15 k-points) on 4 vCPUs (AMD EPYC).", "r²SCAN+SOC single point with band energies (20 atoms, 30 k-points, bands at 14 k-points): 14 s on 16 vCPUs (AMD EPYC).", "Together these used 16 vCPU-minutes."]}}